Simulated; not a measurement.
{"material": "amorphous La₆₆Hf₂₂Ti₁₂ oxide", "family": "amorphous high-κ oxides", "design": {"base": "La", "second": "Ti", "second_percent": 12, "third": "Hf", "third_percent": 22, "fourth": null, "fourth_percent": 0, "nitrogen": 0}, "nominal_atomic_percent": {"Hf": 8.24, "La": 24.72, "O": 62.55, "Ti": 4.49}, "method": "The learned potential PET-MAD-S 1.6 cooled 6 melts of about 97 atoms (starting temperature 4400 to 4500 K) at 98 to 300 K/ps, with its pressure corrected to DFT's, to 45% of their starting temperature, and then to 300 K in a few ps. r²SCAN+rVV10 then relaxed each glass's atoms and volume at 0 K. Springs kept the hot anions from pairing. So fast a quench leaves more disorder than a real glass has, and the composition may really crystallise or unmix. VASP then calculated the cells in r²SCAN+rVV10 at one k-point, without spin. A cell counts as relaxed if no force is over 0.15 eV/Å. A learned potential proposes how the ions follow a strain or a field, and directions in which it slides are pinned. That can leave one cell's modulus a fifth too high. The moduli are Voigt's averages, an upper bound. Neighbours are counted within 1.32 times the cation's usual distance to its three nearest anions, and their means are over the cations. The mean bond length averages each kind of bond's median. The formation energy is from the elements' crystals and molecules, whose runs had their own cutoff and k-meshes, with no correction. The electrons' responses are plain r²SCAN's. The spectrum is of independent electrons on a finer mesh, with the empty bands raised by HSE06's shift. Tauc's line is fitted where α is 30,000 to 200,000 per cm, and no gap is given where it ends well below the cells' lowest transitions. The index is at 633 nm, from ε∞ in a finite field, with that spectrum's dispersion.", "check_against_measurements": {"summary": "Against measurements on dense films and bulk glasses of oxides and oxynitrides, this method's mean error, and its root-mean-square error in a change, were: density 1% low and 5% (45 cases); Young's modulus 18% low and 21% (29 cases); index 1% high and 3% (34 cases); dielectric constant κ 3% low and 37% (76 cases); Tauc gap 13% low and 23% (31 cases, and 1 with no value). Over amorphous materials of all sorts, they were 1% high and 2% for 50 bond lengths, and 1% high and 13% for 53 coordination numbers. No formation energy or thermal conductivity was compared.", "properties": {"density": {"bar": "met", "least_change_taken_as_resolved": "12%"}, "Young's modulus": {"bar": "missed, with an error in a change of 21% (23% among films), against a bar of 11% and 64% for predicting no change", "least_change_taken_as_resolved": "26%"}, "refractive index": {"bar": "missed, with an error in a change of 4.1% among films, against a bar of 3.5% and 19% for predicting no change", "least_change_taken_as_resolved": "7%"}, "dielectric constant κ": {"bar": "missed, with an error in a change of 37% (45% among films), against a bar of 15% and 90% for predicting no change", "least_change_taken_as_resolved": "57%"}, "Tauc gap": {"bar": "missed, with an error in a change of 23%, against a bar of 9% and 39% for predicting no change", "least_change_taken_as_resolved": "26%"}, "mean bond length": {"bar": "missed, with an error in a change of 2.7% among films, against a bar of 2% and 22% for predicting no change", "least_change_taken_as_resolved": "4%"}, "mean coordination number": {"bar": "missed, with an error in a change of 13% (15% among films), against a bar of 10% and 69% for predicting no change", "least_change_taken_as_resolved": "17%"}}}, "known_limit": "In the comparison with measurements, five of nine films with much La or Zr had a calculated κ of 1.6 to 1.8 times the measured one, though two of LaLuO₃ had a third too little. So a rise in κ that comes from adding either may not be real.", "density_g_per_cm3": {"mean": 6.664, "standard_error": 0.037, "cells": 6}, "youngs_modulus_gpa": {"mean": 92.129, "standard_error": 4.136, "cells": 6}, "refractive_index": {"mean": 2.089, "standard_error": 0.007, "cells": 4}, "static_dielectric_constant": {"mean": 24.827, "standard_error": 1.494, "cells": 4}, "tauc_gap_ev": {"mean": 4.687, "standard_error": 0.019, "cells": 4}, "mean_coordination": {"mean": 6.505, "standard_error": 0.043, "cells": 6}, "mean_bond_length_angstrom": {"mean": 2.349, "standard_error": 0.004, "cells": 6}, "formation_energy_ev_per_atom": {"mean": -3.708, "standard_error": 0.009, "cells": 6}, "reuss_lower_bound_on_youngs_modulus_gpa": 74.851, "neighbours": {"Hf": {"O": {"number": 5.708, "median_distance_angstrom": 2.074}}, "La": {"O": {"number": 7.056, "median_distance_angstrom": 2.483}}, "O": {"Hf": {"number": 0.753, "median_distance_angstrom": 2.074}, "La": {"number": 2.791, "median_distance_angstrom": 2.483}, "Ti": {"number": 0.352, "median_distance_angstrom": 1.872}}, "Ti": {"O": {"number": 4.923, "median_distance_angstrom": 1.872}}}, "spectrum": {"note": "Near and below the gap it includes the defect states that so fast a quench leaves.", "photon_energy_ev": [3.7, 4.2, 4.7, 5.2, 5.7, 6.2, 6.7, 7.2, 7.7], "epsilon_2": [0.0, 0.0, 0.019, 0.245, 1.013, 1.835, 3.168, 4.619, 5.051]}, "notes_on_the_results": {"remarks": ["3 of the 6 melts showed Bragg peaks at first, and ended amorphous only when cooled again, faster.", "HSE06's highest filled and lowest empty levels at Γ, which may be a defect's, lie 5.04, 4.61, 4.76, 4.52 eV apart in the cells. It puts the six levels on each side of the gap 1.18 eV further apart, on average, than r²SCAN does.", "Tauc's line is fitted to the cells' mean r²SCAN spectrum of independent electrons, raised by that much, where α is 30,000 to 200,000 cm⁻¹. α first reaches 10,000 cm⁻¹ at 5.05 eV and 100,000 cm⁻¹ at 5.65 eV.", "The cells' own indices are 2.077, 2.082, 2.110, 2.086, and those cells' mean density is 6.663 g/cm³."]}, "run_times": ["melt and quench on the learned potential PET-MAD-S 1.6 (with VASP's single points, to correct its pressure), 6 runs (96 to 99 atoms): 12,575 to 30,314 s each on 4 vCPUs (AMD EPYC).", "r²SCAN+rVV10 relaxation in VASP, 6 runs (96 to 99 atoms): 615 to 9,374 s each on 16 vCPUs (AMD EPYC).", "r²SCAN response to a field in VASP, 4 runs (96 to 99 atoms): 2,366 to 2,848 s each on 16 vCPUs (AMD EPYC).", "r²SCAN+rVV10 force constants in VASP, 4 runs (96 to 99 atoms): 557 to 1,408 s each on 16 vCPUs (AMD EPYC).", "r²SCAN+rVV10 elastic constants in VASP, 6 runs (96 to 99 atoms): 1,670 to 3,568 s each on 16 vCPUs (AMD EPYC, Intel Xeon).", "HSE06 levels in VASP, 4 runs (96 to 99 atoms): 329 to 550 s each on 16 vCPUs (AMD EPYC, Intel Xeon).", "r²SCAN optical spectrum in VASP, 4 runs (96 to 99 atoms): 922 to 1,952 s each on 16 vCPUs (AMD EPYC)."]}